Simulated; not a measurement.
{"formula": "PbGaTaO5", "space_group": "C2/c", "property": "relaxed structure and formation energy", "method": {"name": "r²SCAN", "program": "dft", "known_error": "On oxides and halides in our tests, it missed measured formation enthalpies by 0.07 eV per atom and volumes by 1% on average. Its competing phases and elements may have used any of our builds. Put on one zero, their energies agreed within 0.13 meV per atom in nine of ten, but about one magnetic run in fifty ended in another state."}, "notes": ["A learned potential took the relaxation's first steps, and DFT finished it. No distortion of lower symmetry was looked for, except any that an order of spins or orbitals brings, so the crystal may be unstable against one.", "The values with spin–orbit coupling rest on a further run, with no atom moved. All the others leave it out. In our tests on four compounds of Pb, formation energies lay 0.12 eV per atom below measured enthalpies on average without the coupling, and 0.03 below with it.", "The hull is built from a list of measured and predicted phases of these elements, in the same method. Most of those were relaxed by a learned potential and then loosely by DFT, which in a few left the potential's cell as it was.", "In our tests the cohesive energies of 22 transition metals missed by 0.4 eV per atom on average, and a compound carries its elements' errors in proportion.", "Without spin–orbit coupling, which lowers free atoms of Tl, Pb, Bi and Po, the cohesive energy is too high.", "A label such as O1 counts that element's sites, in the structure's order.", "The formation energy is relative to fcc Pb, α-Ga, bcc Ta and O₂ molecules.", "Our list of phases has no other structure of this formula, so none was compared.", "In a wide-gap oxide of Ti, V, Nb, Ta, Mo or W, the gap in r²SCAN is typically 0 to 15% below the measured edge of absorption, by our tests.", "With spin–orbit coupling a gap in r²SCAN is usually too narrow, so it needn't be nearer the real one than the gap without."], "values": {"formation_energy_eV_per_atom": -2.367, "energy_above_hull_meV_per_atom": 22, "cohesive_energy_eV_per_atom": 5.84, "band_gap_eV": 3.25, "gap_is_direct": false, "least_direct_gap_eV": 3.28, "density_g_per_cm3": 8.05, "volume_Å3_per_atom": 13.87, "magnetic_order": "none", "formation_energy_with_spin_orbit_eV_per_atom": -2.322, "band_gap_with_spin_orbit_eV": 2.99, "least_direct_gap_with_spin_orbit_eV": 3.2, "dimensions_of_bonding": 3, "is_polar": false, "nearest_neighbours_Å": {"Ga–O": 1.84, "Ta–O": 1.96, "Pb–O": 2.47}, "neighbours": {"Pb": "7 O at 2.47 to 2.71 Å", "Ga": "4 O (2 at 1.84 and 2 at 1.85 Å) [GaO₄ tetrahedron, angles 103 to 112°]", "Ta": "6 O (2 at 1.96, 2 at 1.98 and 2 at 2.01 Å) [TaO₆ octahedron]", "O1": "2 Ta at 1.96 Å (146° apart) and 1 Pb at 2.47 Å", "O2": "1 Ga at 1.85 Å, 1 Ta at 2.01 Å (Ga–O–Ta 128°) and 2 Pb at 2.59 and 2.71 Å", "O3": "1 Ga at 1.84 Å, 1 Ta at 1.98 Å (Ga–O–Ta 145°) and 1 Pb at 2.61 Å"}, "shortest_distances_of_other_pairs_Å": {"Pb–Ga": 3.32, "Ga–Ta": 3.47, "Pb–Ta": 3.58, "Ta–Ta": 3.76}, "lowest_mixture_of_other_formulas": [{"formula": "Pb3Ta4O13", "space_group": "Pmma", "share_of_atoms": 0.385, "formation_energy_eV_per_atom": -2.647, "structure_is_by_analogy": true}, {"formula": "Ga2O3", "space_group": "C2/m", "share_of_atoms": 0.312, "formation_energy_eV_per_atom": -2.087, "structure_is_from": "the Materials Project"}, {"formula": "Pb14Ta10O39", "space_group": "Amm2", "share_of_atoms": 0.303, "formation_energy_eV_per_atom": -2.374, "structure_is_by_analogy": true}], "energy_above_that_mixture_meV_per_atom": 22}, "structure": {"cell": {"a": 6.983, "b": 9.288, "c": 7.516, "beta": 114.39}, "sites": [["Pb", "4e", 0, 0.3277, 0.25], ["Ga", "4e", 0, 0.6856, 0.25], ["Ta", "4a", 0, 0, 0], ["O", "4e", 0, 0.0612, 0.25], ["O", "8f", 0.0946, 0.2002, 0.6013], ["O", "8f", 0.2043, 0.4377, 0.9111]], "relaxed_in": "r²SCAN", "before_relaxation": {"source": "a calculated one from the Alexandria database", "space_group": "C2/c", "cell": {"a": 7.097, "b": 9.38, "c": 7.614, "beta": 114.9}, "sites": [["Pb", "4e", 0, 0.3269, 0.25], ["Ga", "4e", 0, 0.6851, 0.25], ["Ta", "4a", 0, 0, 0], ["O", "4e", 0, 0.0589, 0.25], ["O", "8f", 0.0918, 0.2011, 0.5997], ["O", "8f", 0.2046, 0.4402, 0.9075]]}}, "notes_on_the_results": {"notes": ["Through its 7 O, Pb shares edges with 2 Pb, 1 Ga and 4 Ta, and corners with 4 Ga. Through its 4 O, Ga shares an edge with 1 Pb, and corners with 4 Pb and 4 Ta. Through its 6 O, Ta shares edges with 4 Pb, and corners with 4 Ga and 2 Ta (Ta–O–Ta 146°).", "No moments survive from a start with parallel spins.", "The band gap is indirect, from Γ to a point near k = (0.29, 0, −0.39). The least direct gap lies at Γ. Here k is in the reciprocal axes of the conventional cell."]}, "run_times": {"relaxation_and_ground_state": ["The learned potential PET-MAD, first guess at the structure, which DFT may not use (16 atoms): 13 s on 4 vCPUs (AMD EPYC).", "r²SCAN single point, 2 runs (16 atoms): 9 s (30 k-points) and 16 s (45 k-points, spin-polarised) on 4 vCPUs (Intel Xeon).", "r²SCAN single point (16 atoms, 175 k-points): 10 s on 16 vCPUs (Intel Xeon).", "r²SCAN relaxation (16 atoms, 45 k-points, 5 steps): 6 s on 16 vCPUs (Intel Xeon).", "r²SCAN single point with band energies (16 atoms, 45 k-points, bands at 119 k-points): 7 s on 16 vCPUs (AMD EPYC).", "r²SCAN single point with band energies (16 atoms, 45 k-points, bands at 15 k-points): 14 s on 4 vCPUs (Intel Xeon).", "r²SCAN+SOC single point with band energies, 2 runs (16 atoms, 30 k-points): 11 s (bands at 10 k-points) and 29 s (with a search for the band edges over many further k-points) on 16 vCPUs (Intel Xeon).", "Together these used 20 vCPU-minutes."]}}